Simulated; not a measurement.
{"formula": "Ba2Pd6SbTe", "space_group": "C2/m", "property": "plasma frequency and Fermi velocity", "method": {"name": "r²SCAN", "program": "The DFT code and BoltzTraP2 26.3.1", "known_error": "In our tests on 28 metals, its plasma frequencies missed the measured ones by 13% in the median and were mostly too high, most of all in the magnets Fe and FeSn, at 1.7 and 2.6 times the measured."}, "notes": ["BoltzTraP2 interpolated the bands from 694 irreducible k-points. The sums over the Fermi surface are at 300 K, without spin–orbit coupling. The plasma frequency is Drude's, unscreened. All electrons are taken to have one mean free path λ, which isn't calculated. Correlations that make electrons heavier are left out."], "structure": {"cell": {"a": 12.878, "b": 5.727, "c": 8.758, "beta": 131.87}, "sites": [["Ba", "4i", 0.2487, 0, 0.7108], ["Pd", "4i", 0.2491, 0, 0.1062], ["Pd", "8j", 0.0207, 0.2506, 0.7736], ["Sb", "2a", 0, 0, 0], ["Te", "2d", 0, 0.5, 0.5]], "relaxed_in": "r²SCAN", "starting_structure": "a calculated one from the Alexandria database"}, "values": {"plasma_frequency_eV": 2.64, "rms_fermi_velocity_1e5_m_per_s": 4.4, "resistivity_times_mean_free_path_1e-16_ohm_m2": 32.6, "lowest_plasma_frequency_eV": 2.41, "highest_plasma_frequency_eV": 2.86, "resistivity_times_mean_free_path_along_best_axis_1e-16_ohm_m2": 28.2, "resistivity_times_mean_free_path_along_worst_axis_1e-16_ohm_m2": 39.4}, "ground_state": {"method": "r²SCAN", "program": "dft", "energy_above_hull_meV_per_atom": 106, "magnetic_order": "none"}, "notes_on_the_results": {"notes": ["The plasma frequency is 2.86 eV along b, 2.63 at 15° from the normal to the bc plane and 2.41 at 15° from c, with a root mean square of 2.64. On their own k-mesh, these sums have 0.33 states per eV and atom at the Fermi level.", "The resistivity times λ is 28.2 × 10⁻¹⁶ Ω m² along b, 32.0 at 5° from the normal to the bc plane and 39.4 at 5° from c, with a harmonic mean of 32.6."]}, "run_times": {"this_property": ["r²SCAN single point with band energies, 5 runs (10 atoms, 180 k-points): from 8 s (bands at 95 k-points) to 25 s (bands at 320 k-points) on 16 vCPUs (AMD EPYC), summing to 90 s.", "BoltzTraP2, band interpolation and Boltzmann transport, 3 runs (10 atoms): from 4 s (4 bands, 95 irreducible k-points) to 4 s (5 bands, 694 irreducible k-points) on 4 vCPUs (AMD EPYC), summing to 12 s.", "Together these used 25 vCPU-minutes."]}}